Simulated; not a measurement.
{"formula": "AgIn4AlTe8", "space_group": "P-42m", "property": "electronic permittivity and Born charges", "method": {"name": "HSE06 perturbation theory, with the ions held, on the structure from r²SCAN+rVV10", "program": "dft", "known_error": "In our tests of HSE06 on 19 crystals without moments, the electronic permittivity was typically 2% from the measured one, and at worst 35% too low."}, "notes": ["The structure's stability wasn't tested in HSE06.", "The values leave out spin–orbit coupling.", "The remaining notes are on the crystal's structure and ground state.", "r²SCAN+rVV10 puts Cu's and Ag's filled d levels too high, so such a compound's gap is typically 0.6 to 1.1 eV too narrow, and can close.", "With spin–orbit coupling a gap in r²SCAN+rVV10 is usually too narrow, so it needn't be nearer the real one than the gap without."], "caution": "Some of these results are doubtful; see the notes after them.", "values": {"electronic_permittivity": null, "refractive_index": null, "principal_refractive_indices": null, "birefringence": null, "reflectance_below_the_gap": null, "electronic_polarisability_Å3_per_formula_unit": null, "electronic_permittivity_tensor": null, "born_charges_e": null}, "structure": {"cell": {"a": 6.226, "c": 12.391}, "sites": [["Ag", "1a", 0, 0, 0], ["In", "4m", 0, 0.5, 0.2494], ["Al", "1b", 0.5, 0.5, 0.5], ["Te", "4n", 0.2373, 0.2373, 0.3963], ["Te", "4n", 0.2709, 0.2709, 0.8852]], "relaxed_in": "r²SCAN+rVV10", "starting_structure": "a calculated one, made by putting other elements into a structure from the Materials Project or the Crystallography Open Database and relaxing it with the learned potential PET-OMat"}, "ground_state": {"method": "r²SCAN+rVV10", "program": "dft", "energy_above_hull_meV_per_atom": 8, "magnetic_order": "none"}, "notes_on_the_results": {"notes": ["Those differ slightly, which adds to the error of any difference between the runs, and can by itself fail a check.", "The numbers that follow are only as calculated, and are too unsure to count as results. The response to a field didn't converge with the k-points of our usual mesh, and no finer one was run.", "Electronic permittivity ε∞, with the ions held: 7.73 in the plane of a and b and 7.71 along c, with a mean of 7.72. Well below the gap and above the vibrations, the mean gives a refractive index of 2.779, and the birefringence is 0.003, with the lower index for a field along c.", "Born charges in e, as means over directions: Ag +1.01, In +2.81 (principal values +2.55, +2.75 and +3.13), Al +2.37 (principal values +2.21, +2.21 and +2.69), Te1 −2.02 (principal values −2.54, −2.50 and −1.02), Te2 −1.63 (principal values −2.60, −1.50 and −0.79).", "Where the gap without exact exchange is narrow or closed, as it is here, HSE06's electronic permittivity can be far off."]}, "run_times": {"this_property": ["HSE06 single point (14 atoms, 16 k-points): 15 s on 16 vCPUs (AMD EPYC).", "HSE06 DFPT permittivity and Born charges with their ground state (14 atoms, 16 k-points): 9.7 min on 32 vCPUs (Intel Xeon).", "r²SCAN DFPT permittivity and Born charges with their ground state (14 atoms, 16 k-points): 95 s on 16 vCPUs (Intel Xeon).", "r²SCAN DFPT permittivity and Born charges with their ground state (14 atoms, 75 k-points, 196-point k-mesh for the density and further k-points of its own for the field's response): 2.6 min on 16 vCPUs (AMD EPYC).", "Together these used 6.4 vCPU-hours."]}}